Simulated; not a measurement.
{"formula": "In2Bi", "space_group": "P6_3/mmc", "property": "plasma frequency and Fermi velocity", "method": {"name": "r²SCAN+rVV10", "program": "The DFT code and BoltzTraP2 26.3.1", "known_error": "In our tests on 28 metals, its plasma frequencies missed the measured ones by 13% in the median and were mostly too high, most of all in the magnets Fe and FeSn, at 1.7 and 2.6 times the measured."}, "notes": ["BoltzTraP2 interpolated the bands from 1620 irreducible k-points. The sums over the Fermi surface are at 300 K, without spin–orbit coupling. The plasma frequency is Drude's, unscreened. All electrons are taken to have one mean free path λ, which isn't calculated. Correlations that make electrons heavier are left out."], "caution": "The crystal's structure or ground state is in some doubt; see the notes after the results.", "values": {"plasma_frequency_eV": 6.41, "rms_fermi_velocity_1e5_m_per_s": 10.7, "resistivity_times_mean_free_path_1e-16_ohm_m2": 13.6, "lowest_plasma_frequency_eV": 6.4, "highest_plasma_frequency_eV": 6.42, "resistivity_times_mean_free_path_along_best_axis_1e-16_ohm_m2": 13.3, "resistivity_times_mean_free_path_along_worst_axis_1e-16_ohm_m2": 13.8}, "structure": {"cell": {"a": 5.494, "c": 6.492}, "sites": [["In", "2a", 0, 0, 0], ["In", "2c", "1/3", "2/3", 0.25], ["Bi", "2d", "1/3", "2/3", 0.75]], "relaxed_in": "r²SCAN+rVV10", "starting_structure": "a calculated one from the Materials Project"}, "ground_state": {"method": "r²SCAN+rVV10", "program": "dft", "energy_above_hull_meV_per_atom": 48, "magnetic_order": "none"}, "notes_on_the_results": {"notes": ["The plasma frequency is 6.40 eV in the ab plane and 6.42 along c, with a root mean square of 6.41.", "The resistivity times λ is 13.8 × 10⁻¹⁶ Ω m² in the ab plane and 13.3 along c, with a harmonic mean of 13.6.", "The remaining notes are on the crystal's structure and ground state.", "Only estimates put some other structures of this formula higher, so one may still be lower. They rest on stored DFT results in the DFT code's r²SCAN, shifted by a fit to the scale of the DFT code's r²SCAN+rVV10. Only the shift depends on structures that a learned potential relaxed."]}, "run_times": {"this_property": ["r²SCAN+rVV10 single point with band energies, 2 runs (6 atoms, 294 k-points): 8 s (bands at 48 k-points) and 13 s (bands at 114 k-points) on 4 vCPUs (AMD EPYC).", "r²SCAN+rVV10 single point with band energies, 7 runs (6 atoms, 294 k-points): from 6 s (bands at 264 k-points) to 21 s (bands at 1,620 k-points) on 16 vCPUs (AMD EPYC), summing to 83 s.", "BoltzTraP2, band interpolation and Boltzmann transport, 5 runs (6 atoms): from 15 s (8 bands, 264 irreducible k-points) to 67 s (10 bands, 1,620 irreducible k-points) on 4 vCPUs (AMD EPYC), summing to 2.7 min.", "Together these used 34 vCPU-minutes."]}}